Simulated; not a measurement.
{"formula": "Cu2InAlSe4", "space_group": "I-4", "property": "point defect", "of": {"defect": "Al vacancy"}, "method": {"name": "HSE06 supercell at one k-point, with the atoms held where r²SCAN left them after a search in PBEsol, and corrected for its size", "program": "VASP 6.6.1, with our DFT code for the band gap and the permittivities, and pydefect 0.10.1 for the correction"}, "notes": ["Charges from +1 to −3 were calculated, in a supercell of 48 atoms whose images lie 10.7 Å apart. There, at one mean-value k-point, away from Γ, VASP relaxed 23 defect structures with PBEsol, and then, with r²SCAN, the best at each charge that the defect held. A relaxation stops, often at its first step in the second functional, once it is predicted to gain under 4 meV more in the first or 8 meV in the second, and that gain is counted. One that runs out of steps may have up to 50 meV left. The size correction (after Kumagai and Oba) uses a static permittivity of 10.8 to 11.3 by axis.", "Each charge's spin was chosen at a k-point that splits degenerate levels, and in PBEsol unless another came close there, so a higher one may be the true one.", "The remaining notes are on the crystal's structure and ground state.", "r²SCAN puts Cu's and Ag's filled d levels too high, so such a compound's gap is typically 0.6 to 1.1 eV too narrow, and can close."], "caution": "Some of these results are doubtful; see the notes after them.", "structure": {"cell": {"a": 5.697, "c": 11.364}, "sites": [["Cu", "2a", 0, 0, 0], ["Cu", "2c", 0, 0.5, 0.25], ["In", "2b", 0, 0, 0.5], ["Al", "2d", 0, 0.5, 0.75], ["Se", "8g", 0.2337, 0.2368, 0.8681]], "relaxed_in": "r²SCAN", "starting_structure": "a calculated one from the Materials Project"}, "values": {"host_band_gap_eV": 1.47, "stable_charges": [0, -1, -2, -3], "transition_levels": [{"charges": "0/-1", "above_valence_band_eV": null, "below_conduction_band_eV": null}, {"charges": "-1/-2", "above_valence_band_eV": 0.79, "below_conduction_band_eV": 0.68}, {"charges": "-2/-3", "above_valence_band_eV": 1.18, "below_conduction_band_eV": 0.28}]}, "ground_state": {"method": "r²SCAN", "program": "our DFT code", "energy_above_hull_meV_per_atom": 4, "magnetic_order": "none"}, "notes_on_the_results": {"notes": ["VASP then ran HSE06 on five of the defect's structures and on the perfect cell, with the atoms held. Those are the states that were stable in r²SCAN or might become so, and the hybrid hasn't tested any other charge. The valence-band top is the perfect cell's highest level, moved by r²SCAN's step from its k-point to the true top, and the gap of 1.5 eV is HSE06's by our DFT code.", "A carrier is widely spread in the hybrid. In so small a cell its exchange with itself and the size correction then make its level too deep, so that isn't settled. In our tests such acceptors came out 0.15 to 0.35 eV deeper than measured.", "As the Fermi level rises through the gap, the defect's charge goes from 0 to −1, then −2, then −3. (0/−1) isn't settled, and came out 0.34 eV above the valence-band top and 1.13 eV below the conduction-band bottom. (−1/−2) lies 0.79 eV above the valence-band top and 0.68 eV below the conduction-band bottom. (−2/−3) lies 1.18 eV above the valence-band top and 0.28 eV below the conduction-band bottom. No positive state was found to be stable in the gap (though the crossing (+1/0) lies only 0.33 eV inside the valence band).", "Counting from the valence-band top, the study from r²SCAN's energies, in the same gap, has (+1/−1) unsettled at 0.13 eV; (−1/−2) at 0.49 eV. Not all of that study's levels are settled.", "At a charge of −3, its 4 nearest Se (at first 2.41 Å away) move about 0.1 Å inwards. At a charge of −2, with one unpaired electron and 51% of the atoms' spin on two Se and three Cu, its 4 nearest Se (at first 2.41 Å away) move about 0.1 Å inwards. At a charge of −1, with two unpaired electrons, its 4 nearest Se (at first 2.41 Å away) move about 0.05 Å inwards. At a charge of 0, with one unpaired electron, its 4 nearest Se (at first 2.41 Å away) move about 0.05 Å inwards.", "At a charge of 0 and −1 a carrier has a wide orbital, which in so small a cell gains up to 0.12 eV too much by exchange with itself, so it may be bound that much less.", "At a charge of −1 or above, the vacancy's holes can bond the anions around it in many ways. So further starting structures brought those anions together, or moved one towards the empty site. The most promising new structures, if any, were also relaxed in r²SCAN, and count where it finds them clearly lower. A still lower one isn't ruled out. That near the conduction-band bottom, and at so high a charge, (−2/−3) may not lie in the gap at all, given the error of the correction for the cell's size."], "on_the_method": {"known_error": "This sort of defect wasn't checked systematically, but donors' levels deeper than 0.1 eV were 0.3 eV from measured ones on average, and anion vacancies' 0.5 eV."}}, "run_times": {"this_property": ["Our DFT code, r²SCAN single point (8 atoms, 4×4×4 k-mesh): 9 s on 4 vCPUs (Intel Xeon Platinum 8488C).", "Our DFT code, HSE06 single point (8 atoms, 75 k-points): 30 s on 16 vCPUs (Intel Xeon).", "Our DFT code, r²SCAN single point with band energies (8 atoms, 5×5×5 k-mesh, bands at 4 k-points): 11 s on 4 vCPUs (Intel Xeon 6975P-C).", "Our DFT code, r²SCAN DFPT Γ-point phonons, permittivity and Born charges with their ground state (8 atoms, 200 k-points, further k-points of its own for the field's response): 2.2 min on 16 vCPUs (AMD EPYC).", "pydefect, finite-size charge corrections, 30 runs: 2 to 3 s each on 4 vCPUs, summing to 65 s.", "Its runs, timed or not, include those on the perfect crystal, and the semilocal search for the defect's structures."]}}